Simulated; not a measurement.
{"formula": "GdNiZn", "space_group": "P-62m", "property": "surface energy and work function", "of": {"face": "(1 0 -1 0)", "termination": "Gd, with Ni at 0.48 Å beneath it as cut"}, "method": {"name": "r²SCAN on a slab", "program": "dft", "known_error": "In our r²SCAN tests on four faces of Fe and Ni, work functions were 0.25 to 1.0 eV too low, and Fe's mean surface energy matched measurement; other magnets' are untested."}, "notes": ["Those differ slightly, which adds to the error of any difference between the runs, and can by itself fail a check.", "The slab was started in the crystal's magnetic order, and no other was tried at the face.", "The surface stress is rough: in our test on one face of a metal, it went from 0.8 to 1.9 N/m with the mesh and the thickness.", "The moments are sizes, for each element's outermost atoms, however deep those lie. Each is within a sphere whose radius is about 0.4 of its atom's shortest bond, so a change in that bond at the face changes the value by that alone.", "The slab is bare and stoichiometric. A learned potential (PET-OMat, with Tb for Gd) chose its cut and starting positions, from which r²SCAN relaxed it. A reconstruction may have been missed, and no other thickness was tried.", "The remaining notes are on the crystal's structure and ground state.", "r²SCAN can choose the wrong magnetic order in a metal."], "caution": "The crystal's structure or ground state is in some doubt; see the notes after the results.", "values": {"surface_energy_J_per_m2": 1.5, "work_function_eV": 2.98, "tensile_surface_stress_averaged_over_directions_N_per_m": 0.7, "outer_atoms_move_out_from_slab_middle_A": {"Gd": -0.17}, "moment_within_spheres_of_topmost_atoms_μB": {"Gd": 7.08}, "their_moment_within_spheres_in_the_crystal_μB": {"Gd": 7.09}}, "structure": {"cell": {"a": 7.026, "c": 3.762}, "sites": [["Gd", "3f", 0.4125, 0, 0], ["Ni", "1a", 0, 0, 0], ["Ni", "2d", "1/3", "2/3", 0.5], ["Zn", "3g", 0.7632, 0, 0.5]], "relaxed_in": "r²SCAN", "starting_structure": "a calculated one from the Open Quantum Materials Database", "slab": {"atoms": 36, "thickness_A": 12.2, "surface_cell": {"a": 7.52, "b": 7.98, "gamma": 61.9}}}, "ground_state": {"method": "r²SCAN", "program": "dft", "energy_above_hull_meV_per_atom": 6, "magnetic_order": "antiferromagnetic", "kind_of_order_is_decided_in_this_method": false}, "notes_on_the_results": {"notes": ["The cut breaks 15.1 Gd–Gd (3.66 to 3.68 Å), 15.1 Gd–Ni (2.83 Å), 15.1 Gd–Zn (3.10 Å) and 7.6 Ni–Zn (2.74 to 2.75 Å) bonds per nm², for the two new faces together.", "Another cut of this face gives 1.35 J/m², as the mean of its two sides.", "Another cut of this face gives 1.34 J/m², as the mean of its two sides.", "The remaining notes are on the crystal's structure and ground state.", "The magnetic order is undecided, since the lowest states are too close to rank with confidence."]}, "run_times": {"this_property": ["The learned potential PET-OMat, first guess at the structure, which DFT may not use (18 atoms): 15 s on 4 vCPUs (AMD EPYC).", "The learned potential PET-OMat, screening and relaxations of candidate slabs, 3 runs (at most 96 atoms): from 38 s (1 face) to 3.8 min (9 faces) on 16 vCPUs (AMD EPYC), summing to 6.1 min.", "r²SCAN relaxation in a fixed cell, 5 runs (spin-polarised, cell with vacuum): from 2.3 min (36 atoms, 25 k-points, 4 steps) to 9.7 min (72 atoms, 15 k-points, 5 steps) on 16 vCPUs (AMD EPYC), summing to 23 min.", "r²SCAN single point, 5 runs (spin-polarised, cell with vacuum): from 2.1 min (36 atoms, 64 k-points) to 11 min (72 atoms, 32 k-points) on 16 vCPUs, summing to 28 min.", "r²SCAN single point (36 atoms, 352 k-points, spin-polarised): 7.0 min on 32 vCPUs (Intel Xeon).", "r²SCAN single point (18 atoms, 637 k-points, spin-polarised): 3.5 min on 16 vCPUs (AMD EPYC).", "r²SCAN single point (18 atoms, 720 k-points, spin-polarised): 18 s on one H100 GPU.", "r²SCAN single point (18 atoms, 704 k-points, spin-polarised): 1.8 h on 16 vCPUs (AMD EPYC).", "Together these used 48 vCPU-hours and 18 s of an H100.", "These runs were for 5 cuts of its faces together."]}}